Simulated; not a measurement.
{"formula": "Cs2UNp2S6", "space_group": "C2/m", "property": "electric field gradients and quadrupole couplings", "method": {"name": "r²SCAN+rVV10", "program": "dft", "known_error": "In our tests on 74 crystals, none a known magnet or with a U, 83 quadrupole couplings lay typically 10% from the measured ones, but small ones can be far off, and in four salts with nearly degenerate d orbitals Fe's Mössbauer splittings were mostly 1.6 to 3 times too large."}, "notes": ["The gradients are for atoms at rest. Vzz is the tensor's principal value of largest size. A coupling is the size of eQVzz/h, for the isotope's tabulated quadrupole moment Q (Stone, IAEA, INDC(NDS)-0833, 2021). A site's number counts its element's sites in the structure's order.", "Spin–orbit coupling is left out, which can move the gradients at and beside U and Np. In our tests it moved some heavy elements' by next to nothing, and Bi's in Bi₂Se₃ by over half.", "The remaining notes are on the crystal's structure and ground state.", "A partly filled 5f shell has several states in r²SCAN, and a calculation can end in one that is up to 0.1 eV per atom above the lowest, with another gap and another ranking of the magnetic orders.", "The ground state's moments on uranium and neptunium are the spins alone, without the orbital moments that spin–orbit coupling brings. The real moments on uranium and neptunium, and their order, may be quite different, or they may vanish.", "r²SCAN puts the filled 5f levels of uranium and neptunium too high and the empty ones too low, so the real gap may be much wider than r²SCAN's.", "r²SCAN+rVV10 can choose the wrong magnetic order, or give one to a crystal that really has none."], "caution": "Some of these results are doubtful; see the notes after them.", "values": {"sites": {"Cs": {"Vzz_1e21_V_per_m2": -12.4, "asymmetry": 0.04, "isotope": "133Cs", "quadrupole_coupling_size_MHz": 1.03, "highest_NQR_line_MHz": 0.22}, "U": {"Vzz_1e21_V_per_m2": null}, "Np": {"Vzz_1e21_V_per_m2": null}, "S1": {"Vzz_1e21_V_per_m2": 0.68, "asymmetry": 0.86, "Vzz_axis": "at 83° to its shortest bond (to U)", "isotope": "33S", "quadrupole_coupling_size_MHz": 1.14, "highest_NQR_line_MHz": 0.639}, "S2": {"Vzz_1e21_V_per_m2": 0.81, "asymmetry": 0.85, "isotope": "33S", "quadrupole_coupling_size_MHz": 1.37, "highest_NQR_line_MHz": 0.762}}}, "structure": {"cell": {"a": 7.111, "b": 12.307, "c": 8.484, "beta": 106.33}, "sites": [["Cs", "4g", 0, 0.1683, 0], ["U", "2c", 0, 0, 0.5], ["Np", "4h", 0, 0.3337, 0.5], ["S", "4i", 0.2635, 0, 0.3209], ["S", "8j", 0.223, 0.1642, 0.6795]], "relaxed_in": "r²SCAN+rVV10", "starting_structure": "a calculated one from the Alexandria database"}, "ground_state": {"method": "r²SCAN+rVV10", "program": "dft", "energy_above_hull_meV_per_atom": 2, "magnetic_order": "ferromagnetic", "kind_of_order_is_decided_in_this_method": false}, "notes_on_the_results": {"notes": ["In 10²¹ V/m², Vzz comes out as +11.8 (asymmetry 0.27) at U and +20.8 (asymmetry 0.05) at Np. That isn't given as a value, since the f shell may be partly filled, and this calculation can't be relied on for which of its orbitals are filled.", "By Löwdin's projections, S1's p orbital along the axis of Vzz holds 1.53 electrons, and the two across it 1.54 each on average; S2's p orbital along the axis of Vzz holds 1.53 electrons, and the two across it 1.55 each on average. These counts move charge from anions to cations, so they compare only between sites with like neighbours, and to about 0.03 electron. In our tests an imbalance of under 0.2 electron followed the gradient poorly.", "The gradients are those of the magnetic state, whose order, uneven filling of the orbitals or slight distortion can give a site a gradient or an asymmetry that the structure's symmetry forbids. Where it makes a site's atoms differ, the largest is given. Vzz runs from +0.51 to +0.81 at S2. An NQR line leaves out the hyperfine field of that order, which would split it.", "Where the asymmetry is near 1, Vzz's sign and axis say little.", "The remaining notes are on the crystal's structure and ground state.", "The magnetic order is undecided, since an order that lay near or below parallel spins in rougher runs has no final run on this structure.", "A distortion to a lower symmetry strains the crystal by up to 0.2% and shifts atoms by up to 0.01 Å, which is averaged out in the structure that is given."]}, "run_times": {"this_property": ["r²SCAN+rVV10 single point with electric field gradients (22 atoms, 64 k-points, spin-polarised): 64 min on 16 vCPUs (Intel Xeon).", "r²SCAN+rVV10 single point (22 atoms, 64 k-points, spin-polarised): 39 min on 16 vCPUs (AMD EPYC).", "Together these used 28 vCPU-hours."]}}